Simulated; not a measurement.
{"formula": "TaAs", "space_group": "I4_1md", "property": "surface energy and work function", "of": {"face": "(1 0 1)", "terminations": ["As, with Ta at 1.10 Å beneath it as cut", "As, with Ta at 0.55 Å beneath it as cut"]}, "method": {"name": "r²SCAN on a slab", "program": "our DFT code", "known_error": "In our r²SCAN tests, work functions were 0.2 eV too low on average and up to 0.7 (37 faces of 16 crystals), and five elements' mean surface energies within 21% of measurement; compounds' are untested."}, "notes": ["The surface stress is rough: in our test on one face of a metal, it went from 0.8 to 1.9 N/m with the mesh and the thickness.", "The cut breaks 23.8 Ta–As (2.61 to 2.62 Å) and 14.3 Ta–Ta (3.40 to 3.44 Å) bonds per nm², for the two new faces together.", "The slab's two sides differ, so its energy and stress are their means, and any pair of numbers is in the order of the terminations.", "The slab is bare and stoichiometric. A learned potential (PET-OMat) chose its cut and starting positions, from which r²SCAN relaxed it, with its middle held. A reconstruction may have been missed, and no other thickness was tried.", "The values leave out spin–orbit coupling."], "caution": "The crystal's structure or ground state is in some doubt; see the notes after the results.", "values": {"mean_surface_energy_J_per_m2": 2.38, "work_function_eV": [5.0, 4.63], "mean_tensile_surface_stress_averaged_over_directions_N_per_m": 2.1, "outer_atoms_move_out_from_slab_middle_A": [{"As": 0.14}, {"As": 0.06}]}, "structure": {"cell": {"a": 3.442, "c": 11.713}, "sites": [["Ta", "4a", 0, 0, 0], ["As", "4a", 0, 0, 0.4174]], "relaxed_in": "r²SCAN", "starting_structure": "a calculated one from the Materials Project", "slab": {"atoms": 20, "thickness_A": 16.5, "surface_cell": {"a": 3.44, "b": 6.34, "gamma": 105.7}}}, "ground_state": {"method": "r²SCAN", "program": "our DFT code", "energy_above_hull_meV_per_atom": 0, "magnetic_order": "none"}, "notes_on_the_results": {"notes": ["Another cut of this face gives 2.21 J/m², as the mean of its two sides.", "The remaining notes are on the crystal's structure and ground state.", "Only estimates put some other structures of this formula higher, so one may still be lower. They rest partly on a stored DFT result in VASP's r²SCAN, shifted by a fit to the scale of our DFT code's r²SCAN, and partly on a structure that a learned potential relaxed, and DFT didn't.", "The ground state's bands, in r²SCAN, touch or overlap only slightly, and that functional can close a real gap."]}, "run_times": {"this_property": ["The learned potential PET-OMat, screening and relaxations of candidate slabs, 3 runs (at most 112 atoms): from 20 s (1 face) to 89 s (12 faces) on 16 vCPUs, summing to 2.6 min.", "Our DFT code, r²SCAN relaxation in a fixed cell, 4 runs (cell with vacuum): from 96 s (12 atoms, 121 k-points, 6 steps) to 23 min (24 atoms, 55 k-points, 20 steps) on 16 vCPUs, summing to 57 min.", "Our DFT code, r²SCAN single point, 5 runs: from 21 s (12 atoms, 256 k-points, cell with vacuum) to 5.7 min (40 atoms, 72 k-points, cell with vacuum) on 16 vCPUs, summing to 9.9 min.", "Our DFT code, r²SCAN single point, 3 runs (4 atoms): from 50 s (3,072 k-points) to 2.1 min (2,912 k-points) on 4 vCPUs (AMD EPYC), summing to 4.6 min.", "Together these used 19 vCPU-hours.", "These runs were for 4 cuts of its faces together."]}}